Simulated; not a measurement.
{"formula": "AgCoF3", "space_group": "P-1", "property": "Bader charges", "method": {"name": "r²SCAN+U (U = 2.3 eV on Co), with Bader's analysis of the density", "program": "our DFT code", "known_error": "In our tests on over 100 crystals, our DFT code's and VASP's mean charges of an element differed by 0.01 e in the median, and by about 0.3 e at most, in perchlorates, where our DFT code's match a calculation with all the electrons."}, "notes": ["A Bader charge is not an oxidation state: in a salt it's usually smaller, and in an alloy it also counts how the atoms share the space.", "Our own script averages the atoms' charges, and gives any maximum of the density on a bond between two like atoms of a non-metal or metalloid to those atoms.", "The remaining notes are on the crystal's structure and ground state.", "The crystal's structure is within 0.1 Å of space group R-3.", "In our tests on five chlorides and bromides, the gap in r²SCAN with a U was up to 1.5 eV too narrow. We have tested no fluoride, whose gap may be several eV too narrow.", "r²SCAN+U can choose the wrong magnetic order, or give one to a crystal that really has none.", "With a U, an order of the d orbitals can distort a crystal far more than it really does."], "caution": "The crystal's structure or ground state is in some doubt; see the notes after the results.", "structure": {"cell": {"a": 5.379, "b": 5.397, "c": 6.305, "alpha": 65.3, "beta": 65.14, "gamma": 60.15}, "sites": [["Ag", "2i", 0.1412, 0.1459, 0.0667], ["Co", "2i", 0.338, 0.337, 0.4862], ["F", "2i", 0.0608, 0.6977, 0.2939], ["F", "2i", 0.3084, 0.5432, 0.7109], ["F", "2i", 0.4595, 0.0609, 0.2875]], "relaxed_in": "r²SCAN+U (U = 2.3 eV on Co)", "starting_structure": "a calculated one from the Alexandria database"}, "values": {"mean_charges_e": {"Ag": 0.79, "Co": 1.54, "F": -0.77}, "mean_basin_volumes_Å3": {"Ag": 19.2, "Co": 9.2, "F": 13.6}}, "ground_state": {"method": "r²SCAN+U", "program": "our DFT code", "energy_above_hull_meV_per_atom": 40, "magnetic_order": "ferromagnetic", "kind_of_order_is_decided_in_this_method": false}, "notes_on_the_results": {"notes": ["The remaining notes are on the crystal's structure and ground state.", "The crystal's relaxation began in space group R-3 with 10 atoms in the primitive cell, and didn't keep that symmetry.", "The crystal lies 40 meV per atom above another structure of this formula, one from our own calculations in space group C2/c.", "The magnetic order is undecided, since the lowest states are too close to rank with confidence.", "The gap depends on the order: in r²SCAN+U and on the same k-points, another state, with opposed spins and no net moment, has a gap that is 0.12 eV wider."]}, "run_times": {"this_property": ["Our DFT code, r²SCAN+U single point with Bader charges (10 atoms, 294 k-points, spin-polarised): 56 s on 16 vCPUs (AMD EPYC)."]}}